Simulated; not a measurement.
{"formula": "Pd5TlTe", "space_group": "P4/mmm", "property": "electric field gradients and quadrupole couplings", "method": {"name": "r²SCAN", "program": "our DFT code", "known_error": "In our tests on 74 crystals, 83 quadrupole couplings of various elements lay typically 10% from the measured ones, and within 25% four times in five, though small ones can be far off."}, "notes": ["The gradients are for atoms at rest. Vzz is the tensor's principal value of largest size. A coupling is the size of eQVzz/h, for the isotope's tabulated quadrupole moment Q (Stone, IAEA, INDC(NDS)-0833, 2021). A site's number counts its element's sites in the structure's order.", "Spin–orbit coupling is left out, which can move the gradients at and beside Tl and Te. In our tests it moved some heavy elements' by next to nothing, and Bi's in Bi₂Se₃ by over half.", "We haven't compared a gradient at Tl with measurement, so the known error doesn't cover it."], "caution": "Some of these results are doubtful; see the notes after them.", "structure": {"cell": {"a": 4.118, "c": 7.378}, "sites": [["Pd", "1a", 0, 0, 0], ["Pd", "4i", 0, 0.5, 0.2705], ["Tl", "1c", 0.5, 0.5, 0], ["Te", "1b", 0, 0, 0.5]], "relaxed_in": "r²SCAN", "starting_structure": "a calculated one from the Alexandria database"}, "values": {"sites": {"Pd1": {"Vzz_1e21_V_per_m2": -2.14, "asymmetry": 0.0, "Vzz_axis": "along c", "isotope": "105Pd", "quadrupole_coupling_size_MHz": 34.2, "highest_NQR_line_MHz": 10.3}, "Pd2": {"Vzz_1e21_V_per_m2": 2.72, "asymmetry": 0.16, "Vzz_axis": "along c", "isotope": "105Pd", "quadrupole_coupling_size_MHz": 43.4, "highest_NQR_line_MHz": 13.0}, "Tl": {"Vzz_1e21_V_per_m2": -1.9, "asymmetry": 0.0}, "Te": {"Vzz_1e21_V_per_m2": 5.1, "asymmetry": 0.0}}}, "ground_state": {"method": "r²SCAN", "program": "our DFT code", "energy_above_hull_meV_per_atom": 0, "magnetic_order": "none"}, "notes_on_the_results": {"notes": ["At Pd1, a coarser mesh of k-points changes the gradient by 10%.", "By Löwdin's projections, Pd1's d orbitals hold 9.41 electrons, and dxy + dx²−y² − (dxz + dyz)/2 − dz² is −0.01, with z along the axis of Vzz; Pd2's d orbitals hold 9.40 electrons, and dxy + dx²−y² − (dxz + dyz)/2 − dz² is +0.03, with z along the axis of Vzz. These counts move charge from anions to cations, so they compare only between sites with like neighbours, and to about 0.03 electron. A positive imbalance makes Vzz more positive, but uneven p orbitals, which aren't counted, often outweigh it.", "The gradient at Pd1 and Pd2 is what is left of large parts that cancel. In our repeats of gradients over 0.3 × 10²¹ V/m² that passed our other checks, our DFT code's and VASP's sizes differed by over a quarter at 3 of 36 sites of Pd and 12 of 55 of Pt.", "At Tl and Te, a coarser mesh of k-points may change the gradient by up to a quarter, or by 0.04 × 10²¹ V/m² where it is small."]}, "run_times": {"this_property": ["Our DFT code, r²SCAN single point with electric field gradients (7 atoms, 3,150 k-points): 16 s on 16 vCPUs (Intel Xeon).", "Our DFT code, r²SCAN single point with electric field gradients (7 atoms, 1,452 k-points): 35 s on 4 vCPUs (Intel Xeon).", "Our DFT code, r²SCAN single point (7 atoms, 720 k-points): 21 s on 4 vCPUs (Intel Xeon).", "Together these used 8.0 vCPU-minutes."]}}